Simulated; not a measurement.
{"material": "amorphous SiO₂/largely crystalline HfO₂ with an oxide layer of 75% Ge and 25% Pr", "family": "dipole layers between amorphous silica and largely crystalline hafnia", "design": {"dopant": "Ge", "codopant": "Pr", "share": 25}, "added_cations_1e14_per_cm2": {"Ge": 5.44, "Pr": 1.81}, "method": "Learned potentials made this structure. NEP89 quenched the two films, and PET-MAD relaxed them, and then, with every mass set to 25 u, melted the middle of the stack at 5000 K, held it at 3200 K for 4.5 ps, cooled it to 1400 K in 9 ps and then to 100 K, and relaxed it. r²SCAN in our DFT code at 500 eV (PAW, Γ point, dipole correction) then relaxed it for up to 12 steps, towards 0.12 eV/Å. Atoms tagged 0 stayed where the potentials put them, and those tagged 2 moved as one body. The undoped stacks' and crystalline oxides' values were calculated beforehand in our DFT code, with the same PAW files. A threshold shift is the vacuum step of a blank, which is the same stack with a layer of HfO₂, less this stack's. The learned potential is poor for open 4f shells, so it melted La in place of Pr, and only the DFT relaxation tells the two apart. There Pr is trivalent, with its 4f electrons held in the core, so their levels are left out of the gap.", "check_against_measurements": "This method missed its check: for six elements, differences between mean shifts were 0.32 V off, where 0.25 was allowed and predicting no change gives 0.44. That supports a large change's direction, and not its size. The other quantities are unchecked. No measured shift was compared for Ge. No measured shift was compared for Pr.", "limits": "There is no silicon channel, gate metal or fixed charge, and the layer was put at the interface by hand. The potentials have no explicit long-range electrostatics. PET-MAD's energies favour large dipoles more than r²SCAN's do, so it probably exaggerates differences between layers. The slab's free faces can set its gap. The melt's height is fixed by an assumed volume for each oxide, which the added thickness mostly repeats.", "note": "This is one small glass. Its step scatters from glass to glass by 0.6 to 1.2 V, depending on the layer, so only the mean of many is a prediction. A state's shares are as our DFT code divides it among the atoms, and another division would give other shares.", "caution": "Some of these results are doubtful; see the notes after them.", "zero_of_the_shifts": "The blank only adds HfO₂ to HfO₂, which should shift nothing, yet its vacuum step lies 0.26 ± 0.05 V from that of the stack with no layer, for an unknown cause. So the zero of these shifts is unsure by about that much, and those from the blank were mostly more negative than the measured ones. This layer's mean shift is negative from the blank and positive from the stack with no layer, so the calculation doesn't show which way it moves a threshold.", "threshold_shift_of_all_cells_V": {"mean": -0.194, "standard_error": 0.071, "cells": 126, "mean_from_the_stack_with_no_layer": 0.079}, "r2SCAN": {"vacuum_step_hafnia_less_silica_eV": -1.279, "slab_gap_eV": 4.01, "highest_filled_state_shares": {"O": 0.96, "Si": 0.03, "Hf": 0.0, "Pr": 0.01, "Ge": 0.0}, "lowest_empty_state_shares": {"O": 0.59, "Si": 0.02, "Hf": 0.07, "Pr": 0.09, "Ge": 0.22}, "threshold_shift_V": -0.305, "largest_force_left_eV_per_angstrom": 0.217, "dopants": {"Ge": {"effective_coordination_number": 4.19, "oxygen_bond_angstrom": 1.771, "share_of_its_oxygens_on_Si": 0.32, "share_of_its_oxygens_on_Hf": 0.5}, "Pr": {"effective_coordination_number": 5.07, "oxygen_bond_angstrom": 2.393, "share_of_its_oxygens_on_Si": 0.5, "share_of_its_oxygens_on_Hf": 0.33}}, "Si_O_Si_bridges": 41, "oxygens_on_one_Si": 14, "O_O_bonds": 0}, "structure_from_the_learned_potentials": {"cell_angstrom": [10.5, 10.5, 29.0], "elements": "O O Si O O O O Si O O O Si O O O Si O Si Si O O O O O O O Si O Si Si O O O Si O O Si O Si O Si O O O O Si O O Si O Si O O O O Si O O Si O O Si Si O O Si Si O Si Si O O O Hf O Hf O Hf Hf Hf Hf Hf O O O O O Hf O O O O O O O Hf O Hf O Hf O Hf O O Hf O Hf O Hf O O O Hf O O O O Hf O O O O O Hf O Hf Hf O O O Hf O Hf O O O O Hf O Hf O O O O O O Pr O O Ge Ge O O O Ge Ge O Ge O O O O O O Ge O Pr", "tags": "01110110011110011111010011011001010100000110011000001100011110110000110111122212122222121112121122212221112212111122212212121121121111112222212111111111111111111111111", "positions_angstrom": [[8.967, 6.445, 8.159], [7.135, 10.383, 12.24], [0.258, 4.214, 11.252], [5.038, 6.931, 9.545], [9.405, 0.626, 8.045], [7.508, 7.075, 13.916], [9.486, 4.658, 10.316], [9.169, 3.607, 6.29], [5.308, 5.463, 5.332], [1.331, 5.798, 15.731], [4.394, 2.914, 10.848], [6.165, 6.684, 10.682], [5.996, 5.086, 11.063], [7.286, 8.563, 7.923], [1.901, 3.538, 7.572], [0.031, 6.542, 16.456], [7.618, 2.731, 15.234], [2.023, 4.34, 8.957], [9.824, 10.405, 9.446], [3.132, 9.531, 9.792], [4.008, 9.13, 7.412], [3.611, 4.709, 9.077], [6.119, 5.39, 7.764], [0.86, 5.498, 8.833], [5.632, 7.546, 11.925], [9.064, 0.676, 10.639], [3.455, 10.267, 8.408], [4.896, 3.922, 13.233], [1.894, 9.324, 10.797], [6.698, 5.622, 6.212], [3.082, 10.198, 5.25], [0.831, 10.3, 9.979], [2.336, 0.606, 7.584], [5.688, 0.116, 12.966], [7.866, 4.524, 5.865], [0.845, 5.539, 11.948], [9.377, 0.523, 6.418], [7.292, 7.122, 5.857], [1.704, 3.716, 5.97], [3.676, 7.601, 5.116], [1.979, 0.696, 5.989], [1.798, 7.696, 10.871], [5.282, 9.29, 13.818], [3.804, 6.419, 7.296], [4.608, 0.813, 8.93], [2.175, 6.459, 11.9], [6.629, 1.583, 10.271], [8.884, 2.026, 5.966], [8.414, 7.812, 8.834], [9.402, 3.874, 7.876], [4.685, 5.792, 8.487], [0.396, 0.261, 5.841], [7.887, 2.402, 12.351], [1.473, 3.539, 10.292], [2.661, 4.949, 5.407], [9.754, 5.168, 8.78], [0.123, 4.007, 5.608], [8.635, 4.663, 13.756], [7.722, 1.136, 11.373], [3.405, 5.395, 11.588], [7.598, 7.216, 10.153], [7.172, 8.71, 6.289], [7.955, 5.75, 14.759], [1.927, 10.023, 12.266], [8.358, 9.813, 5.92], [4.127, 9.036, 5.795], [3.829, 6.07, 5.714], [2.122, 2.226, 5.413], [4.659, 4.335, 11.679], [5.021, 1.459, 10.392], [5.762, 9.239, 5.623], [9.521, 8.822, 9.31], [8.64, 4.207, 18.019], [5.335, 2.974, 14.927], [0.374, 1.615, 19.534], [3.904, 9.487, 22.349], [0.402, 5.606, 23.829], [2.151, 1.651, 23.452], [3.911, 8.777, 18.325], [7.4, 4.243, 22.359], [5.893, 5.827, 19.812], [2.152, 6.903, 23.457], [9.142, 5.653, 21.877], [7.404, 8.051, 23.883], [9.14, 0.402, 21.866], [0.402, 8.049, 23.879], [3.915, 9.909, 20.164], [0.402, 4.24, 22.354], [7.359, 9.786, 20.265], [5.368, 7.68, 19.318], [3.444, 1.826, 14.844], [5.655, 8.373, 22.068], [6.734, 7.577, 16.817], [2.151, 5.652, 21.873], [0.226, 6.95, 20.207], [0.546, 8.315, 18.751], [7.399, 2.798, 23.881], [7.401, 9.489, 22.349], [9.148, 3.127, 22.065], [9.196, 5.372, 19.633], [9.151, 8.373, 22.065], [0.401, 9.488, 22.35], [7.396, 0.356, 23.823], [0.385, 4.366, 20.255], [7.208, 8.519, 18.508], [0.432, 9.723, 20.27], [9.148, 1.652, 23.451], [5.65, 3.126, 22.067], [2.15, 0.773, 19.68], [5.653, 5.655, 21.875], [3.769, 9.858, 16.409], [7.361, 4.475, 20.287], [7.732, 2.696, 17.348], [5.65, 2.608, 17.078], [3.903, 0.353, 23.822], [2.153, 3.123, 22.062], [0.402, 2.796, 23.874], [9.258, 0.464, 19.675], [5.649, 0.403, 21.863], [3.902, 8.048, 23.879], [7.762, 6.839, 19.445], [2.152, 8.373, 22.065], [4.665, 0.525, 11.725], [5.653, 6.902, 23.462], [5.71, 9.97, 18.204], [4.142, 3.499, 18.249], [5.65, 1.649, 23.452], [3.982, 7.204, 16.977], [3.96, 4.75, 20.073], [0.394, 0.356, 23.822], [5.73, 0.655, 19.795], [5.445, 5.173, 17.925], [1.873, 5.684, 19.802], [9.152, 9.306, 18.42], [10.47, 6.153, 18.019], [9.886, 1.612, 14.29], [7.399, 5.606, 23.839], [9.151, 6.903, 23.461], [3.899, 2.795, 23.881], [3.902, 4.24, 22.356], [2.149, 0.4, 21.869], [2.756, 1.86, 17.671], [3.902, 5.605, 23.831], [10.49, 3.095, 12.385], [2.266, 4.466, 18.124], [4.841, 6.797, 14.731], [1.717, 1.568, 13.04], [1.321, 0.433, 15.572], [7.507, 1.598, 19.112], [2.965, 0.873, 16.245], [2.026, 4.326, 16.378], [4.195, 2.004, 19.667], [2.452, 7.15, 13.287], [9.345, 1.376, 17.157], [0.031, 1.593, 15.946], [8.726, 2.908, 13.769], [2.447, 7.447, 19.039], [5.503, 6.37, 16.447], [0.545, 8.076, 16.548], [2.018, 9.834, 18.309], [5.797, 1.309, 14.015], [3.739, 4.107, 16.078], [9.152, 6.234, 15.729], [6.622, 5.126, 15.547], [5.882, 7.641, 13.622], [0.845, 3.168, 15.82], [2.668, 8.091, 15.162]]}, "structure_after_r2SCAN": {"cell_angstrom": [10.5, 10.5, 29.0], "elements": "O O Si O O O O Si O O O Si O O O Si O Si Si O O O O O O O Si O Si Si O O O Si O O Si O Si O Si O O O O Si O O Si O Si O O O O Si O O Si O O Si Si O O Si Si O Si Si O O O Hf O Hf O Hf Hf Hf Hf Hf O O O O O Hf O O O O O O O Hf O Hf O Hf O Hf O O Hf O Hf O Hf O O O Hf O O O O Hf O O O O O Hf O Hf Hf O O O Hf O Hf O O O O Hf O Hf O O O O O O Pr O O Ge Ge O O O Ge Ge O Ge O O O O O O Ge O Pr", "tags": "01110110011110011111010011011001010100000110011000001100011110110000110111122212122222121112121122212221112212111122212212121121121111112222212111111111111111111111111", "positions_angstrom": [[8.967, 6.445, 8.159], [7.207, 10.594, 12.337], [0.312, 4.225, 11.232], [5.031, 6.962, 9.506], [9.405, 0.626, 8.045], [7.715, 7.296, 13.577], [9.513, 4.673, 10.32], [9.169, 3.607, 6.29], [5.308, 5.463, 5.332], [1.598, 6.407, 15.805], [4.445, 2.945, 10.844], [6.157, 6.718, 10.636], [6.018, 5.13, 11.029], [7.286, 8.563, 7.923], [1.901, 3.538, 7.572], [0.281, 7.323, 16.21], [7.396, 3.147, 15.147], [2.034, 4.352, 8.945], [9.818, 10.433, 9.471], [3.107, 9.554, 9.795], [4.008, 9.13, 7.412], [3.63, 4.694, 9.053], [6.119, 5.39, 7.764], [0.86, 5.498, 8.833], [5.58, 7.606, 11.846], [9.073, 0.766, 10.64], [3.455, 10.267, 8.408], [4.939, 4.045, 13.216], [1.91, 9.371, 10.859], [6.698, 5.622, 6.212], [3.082, 10.198, 5.25], [0.805, 10.307, 10.058], [2.336, 0.606, 7.584], [5.707, 0.237, 12.965], [7.866, 4.524, 5.865], [0.898, 5.549, 11.939], [9.377, 0.523, 6.418], [7.292, 7.122, 5.857], [1.704, 3.716, 5.97], [3.676, 7.601, 5.116], [1.979, 0.696, 5.989], [1.807, 7.744, 10.943], [5.346, 9.351, 13.767], [3.804, 6.419, 7.296], [4.608, 0.813, 8.93], [2.223, 6.481, 11.924], [6.655, 1.637, 10.24], [8.884, 2.026, 5.966], [8.414, 7.812, 8.834], [9.402, 3.874, 7.876], [4.685, 5.792, 8.487], [0.396, 0.261, 5.841], [7.877, 2.626, 12.297], [1.507, 3.548, 10.262], [2.661, 4.949, 5.407], [9.754, 5.168, 8.78], [0.123, 4.007, 5.608], [8.917, 4.911, 13.781], [7.753, 1.301, 11.372], [3.427, 5.41, 11.518], [7.602, 7.235, 10.151], [7.172, 8.71, 6.289], [8.372, 6.208, 14.604], [1.997, 10.073, 12.332], [8.358, 9.813, 5.92], [4.127, 9.036, 5.795], [3.829, 6.07, 5.714], [2.122, 2.226, 5.413], [4.682, 4.377, 11.645], [5.047, 1.49, 10.364], [5.762, 9.239, 5.623], [9.492, 8.851, 9.322], [8.917, 4.906, 17.929], [5.142, 3.075, 14.913], [0.542, 2.377, 19.398], [4.109, 10.265, 22.2], [0.608, 6.384, 23.68], [2.356, 2.429, 23.303], [4.129, 9.407, 18.157], [7.605, 5.021, 22.21], [6.103, 6.536, 19.691], [2.358, 7.681, 23.308], [9.348, 6.431, 21.728], [7.61, 8.829, 23.735], [9.345, 1.18, 21.717], [0.607, 8.827, 23.731], [4.079, 10.587, 20.003], [0.607, 5.018, 22.205], [7.558, 10.567, 20.096], [5.589, 8.38, 19.182], [3.258, 2.11, 14.876], [5.86, 9.151, 21.919], [7.075, 8.238, 16.693], [2.356, 6.43, 21.725], [0.469, 7.688, 19.96], [0.714, 9.074, 18.514], [7.605, 3.576, 23.733], [7.607, 10.267, 22.2], [9.354, 3.905, 21.916], [9.396, 6.156, 19.454], [9.356, 9.151, 21.916], [0.606, 10.266, 22.202], [7.602, 1.134, 23.674], [0.592, 5.164, 20.11], [7.431, 9.245, 18.368], [0.636, 10.476, 20.086], [9.353, 2.43, 23.302], [5.855, 3.904, 21.919], [2.298, 1.49, 19.578], [5.858, 6.433, 21.726], [3.817, 10.326, 16.25], [7.582, 5.23, 20.146], [7.695, 3.595, 17.274], [5.644, 3.125, 17.051], [4.109, 1.131, 23.673], [2.359, 3.901, 21.914], [0.607, 3.574, 23.726], [9.396, 1.285, 19.466], [5.854, 1.181, 21.715], [4.108, 8.826, 23.73], [7.937, 7.608, 19.393], [2.357, 9.151, 21.916], [4.733, 0.535, 11.677], [5.859, 7.68, 23.313], [5.896, 10.656, 18.034], [4.241, 4.132, 18.166], [5.855, 2.427, 23.303], [4.428, 7.792, 16.871], [4.163, 5.499, 19.938], [0.599, 1.134, 23.673], [5.881, 1.37, 19.625], [5.78, 5.676, 17.818], [2.115, 6.429, 19.683], [9.35, 10.093, 18.235], [10.289, 7.169, 17.735], [9.745, 2.019, 14.438], [7.604, 6.384, 23.69], [9.356, 7.681, 23.312], [4.104, 3.573, 23.732], [4.107, 5.018, 22.207], [2.354, 1.178, 21.72], [2.836, 2.484, 17.637], [4.107, 6.383, 23.682], [10.532, 3.094, 12.325], [2.377, 5.106, 18.066], [5.19, 6.879, 14.712], [1.499, 1.585, 13.223], [1.127, 0.99, 15.748], [7.548, 2.462, 19.052], [2.792, 1.224, 16.395], [2.077, 4.824, 16.337], [4.298, 2.709, 19.624], [2.611, 7.09, 13.313], [9.241, 2.161, 17.249], [-0.048, 2.255, 16.043], [8.564, 3.197, 13.782], [2.617, 8.141, 18.758], [5.959, 6.901, 16.401], [0.981, 8.78, 16.284], [2.205, 10.606, 18.093], [5.655, 1.396, 14.046], [3.757, 4.5, 15.998], [9.65, 7.019, 15.144], [7.3, 5.74, 15.743], [6.056, 7.75, 13.476], [0.753, 3.807, 15.839], [3.128, 8.349, 14.997]]}, "notes_on_the_results": {"known_limit": "Where our DFT code holds a lanthanide's 4f shell in the core, it uses pslibrary's PAW files with an added f projector. That projector was set by agreement with VASP, so a repeat in VASP isn't wholly independent. "}, "run_times": ["melt and quench of 2 cells with the learned potential PET-MAD, 64 runs (167 atoms): 2,354 to 7,652 s each on 4 vCPUs (AMD EPYC, Intel Xeon).", "r²SCAN relaxation in our DFT code, 128 runs (167 atoms): 115 to 1,089 s each on 16 vCPUs (AMD EPYC, Intel Xeon).", "HSE06 single point in our DFT code, 4 runs (167 atoms): 449 to 905 s each on 16 vCPUs (AMD EPYC, Intel Xeon)."]}